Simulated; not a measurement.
{"formula": "BaRh2In2", "space_group": "P4/nmm", "property": "Bader charges", "method": {"name": "r²SCAN, with Bader's analysis of the density", "program": "our DFT code", "known_error": "In our tests on over 100 crystals, our DFT code's and VASP's mean charges of an element differed by 0.01 e in the median, and by about 0.3 e at most, in perchlorates, where our DFT code's match a calculation with all the electrons."}, "notes": ["Sites are numbered by element in the order of the structure's list, and are given only where an element's atoms differ by 0.05 e or more.", "A Bader charge is not an oxidation state: in a salt it's usually smaller, and in an alloy it also counts how the atoms share the space.", "Our own script averages the atoms' charges, and gives any maximum of the density on a bond between two like atoms of a non-metal or metalloid to those atoms.", "Electrons between the atoms, as in an electride, count as an atom's unless the density has a maximum there."], "caution": "The crystal's structure or ground state is in some doubt; see the notes after the results.", "values": {"mean_charges_e": {"Ba": 1.27, "Rh": -0.93, "In": 0.29}, "charges_of_unlike_sites_e": {"Rh1": -0.8, "Rh2": -1.05, "In1": 0.33, "In2": 0.25}, "mean_basin_volumes_Å3": {"Ba": 25.8, "Rh": 24.7, "In": 21.5}}, "structure": {"origin_choice": 2, "cell": {"a": 4.701, "c": 10.686}, "sites": [["Ba", "2c", 0.25, 0.25, 0.2328], ["Rh", "2a", 0.75, 0.25, 0], ["Rh", "2c", 0.25, 0.25, 0.6232], ["In", "2b", 0.75, 0.25, 0.5], ["In", "2c", 0.25, 0.25, 0.8789]], "relaxed_in": "r²SCAN", "starting_structure": "a calculated one from the Open Quantum Materials Database"}, "ground_state": {"method": "r²SCAN", "program": "our DFT code", "energy_above_hull_meV_per_atom": 28, "magnetic_order": "none"}, "notes_on_the_results": {"notes": ["The remaining notes are on the crystal's structure and ground state.", "Another structure of this formula, one from Alexandria in space group Fddd, lies 18 meV per atom below the crystal."]}, "run_times": {"this_property": ["Our DFT code, r²SCAN single point with Bader charges (10 atoms, 384 k-points): 19 s on 4 vCPUs (AMD EPYC)."]}}